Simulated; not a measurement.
{"series": "CH3* → CH2* + H* on Ir(111)", "what_changes": "the layer that covers the face", "about": "These values are gathered from the members' own records, and the series may have further members that aren't given here. A pair of members is compared in the methods that have both. The methods disagree on it if two put it in opposite orders, each by more than any stated margin, and it's otherwise too close to tell if one is within that margin. Signs are counted likewise. A percentage is null where the mean size is within the margin. Agreement between methods doesn't show that they're right.", "quantities": [{"quantity": "the top above the reactants, in eV", "methods_and_checks": ["Plane-wave PAW DFT. rev-vdW-DF2 made the structures and vibrations, from starts that learned potentials proposed, and r²SCAN+rVV10, optB88-vdW and RPBE are single points on those structures. optB88-vdW is close kin to rev-vdW-DF2, so their agreement shows little. RPBE has no dispersion, so it binds large fragments too weakly, to the slab and to each other. A star marks what is adsorbed. Energies are electronic, with no zero-point energy unless they say so. PET-MAD ran with D3 dispersion. A covered cell keeps its whole layer, and no barrier to getting through that is counted. Against 15 barriers of small molecules on Ru, Rh, Ir and NiAl, derived from measurements (three are those of functionals that match molecular beams, one of them RPBE), the mean absolute error was 0.41 eV (46% of the mean size) in rev-vdW-DF2, 0.50 (55%) in r²SCAN+rVV10, 0.35 (39%) in optB88-vdW and 0.16 (18%) in RPBE. On average rev-vdW-DF2 put the 7 from the gas 0.56 eV (77%) too low, the 5 splittings on the surface 0.29 eV (31%) too low and the 3 recombinations 0.28 eV (22%) too high. In rev-vdW-DF2, 29 differences between them of over 0.2 eV (0.87 on average) were 58% off, and 86% had the right sign. So rev-vdW-DF2 missed our pass mark (0.2 eV and 25%, with differences under 50% off and 85% right in sign). RPBE met it. Trends between faces are barely tested. No measured case had a halogen, a precursor or a large ligand, or was on Mo or a silicide. That check is of clean faces. Among spectators only two values were checked, water's binding among O on Ru and CO's barrier to burning among O on Rh (with 0.44 of a layer, against the measured 0.5), and the mean absolute error was 0.18 eV (20% of the mean size) in rev-vdW-DF2, 0.33 (37%) in r²SCAN+rVV10, 0.18 (21%) in optB88-vdW and 0.27 (30%) in RPBE. These are too few for a pass."], "members": [{"member": "none", "rev-vdW-DF2": 0.31, "r²SCAN+rVV10": 0.24, "optB88-vdW": 0.43, "RPBE": 0.45}, {"member": "CH3*, 8 in the cell, or 7.8 a nm²", "note": "Its own record lists doubts.", "rev-vdW-DF2": 0.3, "r²SCAN+rVV10": 0.27, "optB88-vdW": 0.4, "RPBE": 0.38}], "agreement": {"margin": 0.05, "all methods but RPBE": {"on_each_member's_sign": {"agree": 2, "disagree": 0}, "on_each_pair's_order": {"agree": 0, "disagree": 0, "too_close_to_tell": 1}}, "all methods": {"on_each_member's_sign": {"agree": 2, "disagree": 0}, "on_each_pair's_order": {"agree": 0, "disagree": 0, "too_close_to_tell": 1}}, "r²SCAN+rVV10 against rev-vdW-DF2": {"on_each_member's_sign": {"agree": 2, "disagree": 0}, "on_each_pair's_order": {"agree": 0, "disagree": 0, "too_close_to_tell": 1}, "mean_difference": -0.05, "mean_absolute_difference_as_percent_of_the_mean_size": 16.4, "mean_absolute_difference_in_changes_between_members_as_percent_of_their_mean_size": null}, "optB88-vdW against rev-vdW-DF2": {"on_each_member's_sign": {"agree": 2, "disagree": 0}, "on_each_pair's_order": {"agree": 0, "disagree": 0, "too_close_to_tell": 1}, "mean_difference": 0.11, "mean_absolute_difference_as_percent_of_the_mean_size": 36.1, "mean_absolute_difference_in_changes_between_members_as_percent_of_their_mean_size": null}, "RPBE against rev-vdW-DF2": {"on_each_member's_sign": {"agree": 2, "disagree": 0}, "on_each_pair's_order": {"agree": 0, "disagree": 0, "too_close_to_tell": 1}, "mean_difference": 0.11, "mean_absolute_difference_as_percent_of_the_mean_size": 36.1, "mean_absolute_difference_in_changes_between_members_as_percent_of_their_mean_size": null}}}]}